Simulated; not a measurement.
{"formula": "Pt2Al3", "space_group": "P-3m1", "property": "relaxed structure and ground state", "method": {"name": "r²SCAN+D3", "program": "dft", "in_general": "The crystal is relaxed with density functional theory in a plane-wave PAW code, using r²SCAN+D3, with spin. That is r²SCAN, a meta-GGA functional, with the D3(BJ) correction for dispersion forces. DFT starts from a learned potential's guess (PET-MAD or PET-OMat) where that lies near the starting structure, and from the starting structure too where the guess goes far. A few collinear magnetic orders are tried wherever a moment survives, and the relaxation keeps the starting symmetry unless such an order lowers it. All this is at 0 K, for perfectly ordered crystals, without zero-point energy, spin–orbit coupling or a Hubbard U. D3 adds an attraction between pairs of atoms, whose strength goes by their elements and their numbers of neighbours. It is used with Becke–Johnson damping and without its three-body term. D4 has one, but its pair terms differ too, since they depend on charges and have other fitted numbers. In the binding between layers, chains or molecules, that difference outweighed the triples in about half of 38 crystals that we compared. For some elements the pairs' strength can change abruptly with the number of neighbours, which put steps of up to 75 meV per atom in the energies of their measured crystals as we scaled the cells. Such steps turned up with Cr, Mn, Fe, Co, Ni, Ge, Mo, Tc, Ru, Pd, In, Sn, W, Re, Tl and Pb, though seldom with some of them."}, "values": {"volume_Å3_per_atom": 15.72, "density_g_per_cm3": 9.95, "formation_energy_eV_per_atom": -1.067, "band_gap_eV": 0.0, "magnetic_order": "none"}, "structure": {"cell": {"a": 4.191, "c": 5.167}, "sites": [["Pt", "2d", "1/3", "2/3", 0.1661], ["Al", "1a", 0, 0, 0], ["Al", "2d", "1/3", "2/3", 0.6467]], "relaxed_in": "r²SCAN+D3", "starting_structure": "a calculated one from the Materials Project", "before_relaxation": {"space_group": "P-3m1", "cell": {"a": 4.207, "c": 5.189}, "sites": [["Pt", "2d", "1/3", "2/3", 0.1661], ["Al", "1a", 0, 0, 0], ["Al", "2d", "1/3", "2/3", 0.6468]]}}, "notes_on_the_results": {"notes": ["Relaxed Pt₂Al₃: space group P-3m1, 5 atoms in the primitive cell, 15.72 Å³ per atom, 9.95 g/cm³", "Neighbours: Pt has 8 Al at 2.48 to 2.68 Å and 3 Pt at 2.97 Å. Al1 has 6 Pt at 2.57 Å and 6 Al at 3.03 Å. Al2 has 5 Pt (1 at 2.48, 3 at 2.61 and 1 at 2.68 Å) and 6 Al (3 at 2.86 and 3 at 3.03 Å).", "Formation energy: −1.067 eV per atom, from fcc Pt (space group Fm-3m) and fcc Al (space group Fm-3m).", "Magnetism: no moments. No lower state came from starting with parallel spins.", "Band gap (r²SCAN+D3): none, so it is a metal. The density of states at the Fermi level, averaged over about 0.1 eV, is 0.16 per eV per atom."]}, "run_times": {"this_calculation": ["r²SCAN+D3 single point, 5 runs (5 atoms): from 3 s (144 k-points, spin-polarised) to 6 s (1,152 k-points) on 4 vCPUs (AMD EPYC), summing to 24 s.", "r²SCAN+D3 relaxation (5 atoms, 525 k-points, 6 steps): 7 s on 4 vCPUs (AMD EPYC).", "r²SCAN+D3 relaxation (5 atoms, 1,152 k-points, 4 steps): 4 s on 16 vCPUs (AMD EPYC).", "r²SCAN+D3 single point with band energies (5 atoms, 800 k-points, bands at 330 k-points): 9 s on 4 vCPUs (AMD EPYC).", "s-dftd3, D3 dispersion energies at several volumes (5 atoms): 1 s on 4 vCPUs (AMD EPYC).", "Together these used 3.8 vCPU-minutes."]}}